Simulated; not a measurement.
{"formula": "CdGeP2", "space_group": "I-42d", "property": "barrier to an ion's migration", "of": {"ion": "Cd", "charge": 2, "mechanism": "interstitial", "path": "the easiest"}, "method": {"name": "HSE06 in a supercell, on paths from nudged elastic bands in the learned potential PET-MAD", "program": "The DFT code, with UPET 0.3.1 and ASE 3.30 for the paths", "known_error": "In our tests on 21 barriers of charged defects in insulators, nearly all of them vacancies, HSE06 missed the measured one by 0.16 eV on average and was too low in 17, where r²SCAN missed by 0.13 eV."}, "notes": ["The barrier is the least energy, above the lowest form of one isolated interstitial, at which the hops that were found join into an endless path. The energy to make the interstitial, its binding to other defects, and zero-point motion are left out.", "The potential's own values, the hops' lengths and the size corrections come from structures that the learned potential PET-MAD relaxed and DFT didn't. The potential was trained on r²SCAN, and has no notion of charge.", "Each energy has its own size correction, for the strain between the defect and its periodic copies, which the potential finds in a cell of 320 atoms.", "HSE06 samples the supercell's whole zone with one special k-point.", "Fixed settings of the search for hops, unless a run says otherwise: BFGS relaxes the defect's forms to 0.015 eV/Å or for 150 steps, whichever comes first. A band starts with 5 to 9 images between its ends, and has springs of 1 eV/Å² and the improved tangent. FIRE moves it to 0.3 eV/Å or for 25 steps, and then, with its top image climbing and looser limits for the others, to 0.04 eV/Å or for 80 steps. A band that passes a resting place is split there. A top image that hasn't settled is then moved on its own, by BFGS. A hop is given up if its ends relax to other places, if over 0.12 eV/Å is left on its top image, or if an atom jumps over 2.2 Å between images. In a larger cell BFGS relaxes each form and saddle to 0.01 eV/Å or for 110 steps, with a saddle kept from moving along its band. Any band still running 120 minutes into the search is stopped, and so is any relaxation at 180 minutes.", "Fixed settings of DFT's correction of a hop: it takes up to 10 quasi-Newton steps, which start from the potential's force constants and move no atom over 0.2 Å. They end once the next is predicted to change the energy by under 0.02 eV, or 0.06 after the last that is allowed, and that change is added. A saddle whose first forces reach 0.15 eV/Å (rms) is also tested by a step off it, if any step is left. HSE06 takes its own such steps after the semilocal functional's, from that one's geometry and force constants wherever it has settled the cell.", "The remaining notes are on the crystal's structure and ground state.", "The gap in r²SCAN is typically 20 to 30% too narrow, by our tests."], "caution": "Some of these results are doubtful; see the notes after them.", "values": {"barrier_eV": 0.25, "path_crosses_the_crystal": "along a, or along a like direction in a separate row", "hops_calculated_in_DFT": [{"between": "form A and form C", "length_Å": 2.04, "saddle_above_the_lowest_form_eV": 0.25}, {"between": "form A and form B", "atoms_move_by_Å": [1.5, 1.21], "saddle_above_the_lowest_form_eV": 0.25}, {"between": "form A and form B", "atoms_move_by_Å": [2.45, 1.21], "saddle_above_the_lowest_form_eV": 0.28}, {"between": "form B and form C", "length_Å": 1.21, "saddle_above_the_lowest_form_eV": 0.29}, {"between": "form A and form B", "atoms_move_by_Å": [1.81, 1.72], "saddle_above_the_lowest_form_eV": 0.34}], "energy_above_the_lowest_form_eV": {"form A": 0.0, "form C": 0.23}, "neighbours_of_the_moving_ion": {"at_the_limiting_saddle": "3 P at 2.48 to 2.63 Å and 1 Ge at 2.91 Å", "nearest_other_atom_there": "Cd at 2.71 Å", "nearest_P_there_had_they_not_moved": "2.35 to 2.60 Å"}, "size_correction_in_the_barrier_eV": 0.01, "by_the_learned_potential_alone": {"barrier_eV": 0.22, "energies_along_the_limiting_hop_without_size_correction_eV": [0.0, 0.04, 0.13, 0.21, 0.18, 0.2, 0.2], "limiting_hop_bows_by_Å": 0.3}}, "structure": {"cell": {"a": 5.762, "c": 10.826}, "sites": [["Cd", "4a", 0, 0, 0], ["Ge", "4b", 0, 0, 0.5], ["P", "8d", 0.2836, 0.25, 0.125]], "relaxed_in": "r²SCAN", "starting_structure": "a measured one from the Crystallography Open Database"}, "ground_state": {"method": "r²SCAN", "program": "dft", "energy_above_hull_meV_per_atom": 0, "magnetic_order": "none"}, "notes_on_the_results": {"notes": ["The supercell has 64 atoms and repeats every 11.5 Å, with the crystal's lattice held. The interstitial is made by adding Cd²⁺, against a uniform background charge, so no polaron goes with it. The lattice is r²SCAN's, and HSE06's own could give another barrier. The potential has no notion of charge, so its own energies may be those of another charge.", "As the potential relaxes it, without DFT, the interstitial can rest in several forms. Form A is at (0.00, 0.00, 0.22), with 4 P at 2.53 to 2.57 Å and 3 Ge at 3.06 to 3.16 Å. Form B, which is 0.22 eV higher, is a pair of Cd atoms 2.73 Å apart, in place of one on a site of Cd. Form C, which is 0.22 eV higher, is at (0.25, 0.32, 0.38), with 5 P at 2.69 to 2.92 Å, 2 Ge at 2.89 Å and 2 Cd at 2.68 Å.", "For comparison, r²SCAN by the DFT code puts the limiting saddle 0.22 eV above the same form of the interstitial, with the same correction for the cell's size, where HSE06 has 0.25. The semilocal functional's forces were already small for the interstitial, which it left as the potential had relaxed it.", "On the interstitial as the potential had relaxed it, HSE06 found forces of 0.07 eV/Å (rms), and took 1 step, which moved atoms by up to 0.04 Å. On the saddle as r²SCAN had relaxed it, HSE06 found forces of 0.03 eV/Å (rms), so small that the gain from relaxing was only estimated.", "HSE06's barrier was sought only for the easiest path. In the semilocal functional, the easiest path takes 0.22 eV, and joining hops into one network in all three directions takes 0.29 eV, by a calculation that rests partly on structures which only the potential relaxed.", "In the supercell the potential has 0.21 eV for the saddle that limits its own easiest path, and on the same structures, with no atom moved, a second potential, PET-OMat, has 0.22 eV.", "The search follows a limited number of forms and hops, and can miss a lower path. Of 13 candidate hops, 8 were followed to a saddle, and 1 of those proved to be several hops in a row."]}, "run_times": {"this_property": ["HSE06 single point, 9 runs: from 9 s (8 atoms, 32 k-points) to 2.3 min (65 atoms, 1 k-point, charged cell) on 16 vCPUs, summing to 12 min.", "r²SCAN single point, 14 runs: from 3 s (8 atoms, 32 k-points) to 32 s (65 atoms, 1 k-point, charged cell) on 4 vCPUs (AMD EPYC), summing to 5.2 min.", "The learned potential PET-MAD, relaxations and nudged elastic bands for an interstitial's hops (65 atoms, at least 8 paths, minima and saddles relaxed again with 321 atoms): 5.0 min on 16 vCPUs (Intel Xeon).", "The learned potential PET-MAD, finite-difference Hessian to precondition DFT's steps, 7 runs (65 atoms): 38 to 45 s each on 4 vCPUs (AMD EPYC), summing to 4.8 min.", "Together these used 5.3 vCPU-hours."]}}